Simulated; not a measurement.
{"formula": "PdAs2", "space_group": "Pa-3", "property": "Raman spectrum", "method": {"name": "harmonic modes at Γ, from force constants by perturbation theory in r²SCAN", "program": "The DFT code, with our own scripts for the modes and their symmetries", "known_error": "In our tests on 8 metals, half of 23 measured Raman lines were met within 2.1%, but three were 13 to 15% off."}, "notes": ["Only a few kinds of bond are examined in naming a mode's motion, so it may also stretch others.", "The lines' areas aren't calculated.", "The k-points can move a metal's low modes far: in our tests a denser mesh raised one by half in one metal, and made a large imaginary one real in another."], "caution": "Some of these results are doubtful; see the notes after them.", "values": {"lines_allowed_by_symmetry": 5, "strongest_line_cm-1": null, "strongest_line_percent_of_area": null, "strongest_line_efficiency_1e-9_per_cm_per_sr": null, "total_efficiency_1e-9_per_cm_per_sr": null, "lines": [{"frequency_cm-1": 175, "symmetry": "Eg", "kinetic_energy_and_motion": "As 100%"}, {"frequency_cm-1": 187, "symmetry": "Tg", "kinetic_energy_and_motion": "As 100%"}, {"frequency_cm-1": 225, "symmetry": "Tg", "kinetic_energy_and_motion": "As 100%"}, {"frequency_cm-1": 252, "symmetry": "Ag", "kinetic_energy_and_motion": "As 100%; stretches As–As"}, {"frequency_cm-1": 267, "symmetry": "Tg", "kinetic_energy_and_motion": "As 100%; stretches As–As"}], "optical_modes_by_where_symmetry_allows_them": {"Raman": "Ag + Eg + 3Tg", "infrared": "5Tu", "neither Raman nor infrared": "2Au + 2Eu"}}, "structure": {"cell": {"a": 6.028}, "sites": [["Pd", "4a", 0, 0, 0], ["As", "8c", 0.3841, 0.3841, 0.3841]], "relaxed_in": "r²SCAN", "starting_structure": "a measured one from the Crystallography Open Database"}, "ground_state": {"method": "r²SCAN", "program": "dft", "energy_above_hull_meV_per_atom": 0, "magnetic_order": "none"}, "notes_on_the_results": {"notes": ["In r²SCAN the crystal has no gap, so any laser would be in resonance.", "A separate calculation of its harmonic spectrum, by frozen waves, found no imaginary mode at its own wavevectors."]}, "run_times": {"this_property": ["r²SCAN DFPT Γ-point phonons with their ground state (12 atoms, 432 k-points): 7.1 min on 16 vCPUs (AMD EPYC)."]}}